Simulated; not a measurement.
{"formula": "Bi2MgTe4", "space_group": "R-3m", "property": "Seebeck coefficient against doping and temperature", "of": {"carriers": "holes"}, "method": {"name": "Boltzmann equation at a constant relaxation time, on HSE06's bands with spin–orbit coupling, as our own script fitted them to its levels and r²SCAN's", "program": "The DFT code and BoltzTraP2 26.3.1", "known_error": "In our tests on five undoped semimetals at 300 K, it had the wrong sign in two, and missed the measured coefficients by 8 to 79 μV/K, while it gave another, Fe₂VAl, a false gap of about 1 eV. In later tests with the DFT code on ScAs and WSi₂, whose bands overlap by over 1 eV, it had the right signs, and missed their small coefficients by up to 7 μV/K. In our tests on 16 doped crystals with gaps under 1 eV in r²SCAN, it missed 66 measured coefficients by 20 μV/K in the median, and nine in ten by under 70. Our checks add no k-points between the lines that a note describes, so a value can occasionally be off by several times what they show, above all where many bands cross near an edge, as in a supercell."}, "notes": ["The undoped values hang on the gap, and the coefficient above all on the assumption that electrons and holes have the same relaxation time. At 300 K they hold only for a perfect crystal, since a real one's defects can outnumber so few carriers.", "Each mass is that of one parabolic band with as many holes and the same conductivity or Seebeck coefficient. Those are of the holes alone, and count the undoped crystal's own among them.", "The values without an axis are for grains of all orientations side by side.", "While one sign of carrier conducts, the coefficient depends on how the relaxation time changes with energy, and not on its length. The second set of values has scattering in proportion to the density of states, which in doped crystals missed measurements by more, nearly always falling short, and sometimes had the wrong sign.", "Doping only moves the Fermi level in the static crystal's bands, which is crude at 10²¹ per cm³. Phonon drag and polarons are left out, and whether the crystal can be so doped or so heated isn't calculated.", "The remaining notes are on the crystal's structure and ground state.", "The ground state's two gaps alone don't show whether spin–orbit coupling has inverted the bands.", "Without spin–orbit coupling, the gap in r²SCAN+rVV10 of a compound of Pb, Bi or Po can be far wider than the real one, as it is in PbTe and Bi₂Te₃.", "With spin–orbit coupling a gap in r²SCAN+rVV10 is usually too narrow, unless the bands are inverted, so it needn't be nearer the real one than the gap without."], "caution": "Some of these results are doubtful; see the notes after them.", "structure": {"cell": {"a": 4.347, "c": 41.814}, "sites": [["Bi", "6c", 0, 0, 0.4224], ["Mg", "3a", 0, 0, 0], ["Te", "6c", 0, 0, 0.1301], ["Te", "6c", 0, 0, 0.2947]], "relaxed_in": "r²SCAN+rVV10", "starting_structure": "a calculated one, made by putting other elements into a structure from the Materials Project or the Crystallography Open Database and relaxing it with the learned potential PET-OMat"}, "values": {"net_doping_per_cm3": [1e+18, 1e+19, 1e+20, 1e+21], "seebeck_coefficient_microvolt_per_K": {"300 K": [283, 151, 80, 44], "600 K": [-41, 221, 138, 91], "900 K": [-70, 44, 189, 127]}, "seebeck_coefficient_with_scattering_by_density_of_states_microvolt_per_K": {"300 K": [172, 35, 6, 5], "600 K": [-124, 36, 23, 2], "900 K": [-101, -85, 23, 10]}, "seebeck_coefficient_by_axis_microvolt_per_K": {"a": {"300 K": [283, 153, 82, 36], "600 K": [-49, 221, 138, 77], "900 K": [-78, 36, 184, 111]}, "c": {"300 K": [287, 137, 51, null], "600 K": [51, 222, 132, null], "900 K": [null, 154, 243, null]}}, "conductivity_over_relaxation_time_1e18_per_ohm_m_s": {"300 K": [0.11, 0.8, 4.2, 18], "600 K": [0.33, 0.58, 3.7, 20], "900 K": [1.1, 1.0, 3.3, 21]}, "conductivity_over_relaxation_time_by_axis_1e18_per_ohm_m_s": {"a": {"300 K": [0.15, 1.1, 5.9, 25], "600 K": [0.46, 0.8, 5.1, 26], "900 K": [1.5, 1.4, 4.5, 27]}, "c": {"300 K": [0.036, 0.26, 0.93, null], "600 K": [0.071, 0.16, 0.87, null], "900 K": [0.2, 0.22, 0.87, null]}}, "undoped_seebeck_coefficient_microvolt_per_K": {"300 K": -140, "600 K": -106, "900 K": -82}, "undoped_seebeck_coefficient_with_scattering_by_density_of_states_microvolt_per_K": {"300 K": -203, "600 K": -138, "900 K": -101}, "undoped_seebeck_coefficient_by_axis_microvolt_per_K": {"a": {"300 K": -150, "600 K": -113, "900 K": -89}, "c": {"300 K": -16, "600 K": -16, "900 K": null}}, "undoped_conductivity_over_relaxation_time_1e18_per_ohm_m_s": {"300 K": 0.028, "600 K": 0.36, "900 K": 1.1}, "undoped_conductivity_over_relaxation_time_by_axis_1e18_per_ohm_m_s": {"a": {"300 K": 0.038, "600 K": 0.5, "900 K": 1.5}, "c": {"300 K": 0.0063, "600 K": 0.071, "900 K": 0.2}}, "undoped_carriers_of_each_sign_per_cm3": {"300 K": 7.5e+16, "600 K": 1.8e+18, "900 K": 8.2e+18}, "fermi_level_below_the_valence_band_top_eV": {"300 K": [-0.02, 0.06, 0.17, 0.44], "600 K": [-0.09, -0.01, 0.14, 0.43], "900 K": [-0.12, -0.08, 0.09, 0.4]}, "conductivity_mass_in_electron_masses": {"300 K": [0.25, 0.35, 0.67, 1.5], "600 K": [0.5, 0.54, 0.76, 1.4], "900 K": [0.73, 0.75, 0.88, 1.3]}, "seebeck_mass_in_electron_masses": {"300 K": [0.21, 0.29, 0.6, 1.5], "600 K": [0.4, 0.43, 0.59, 1.6], "900 K": [0.58, 0.59, 0.7, 1.6]}, "highest_power_factor_over_relaxation_time_1e10_W_per_m_K2_s": {"300 K": 3.6, "600 K": 17, "900 K": 34}, "doping_at_that_power_factor_per_cm3": {"300 K": 1e+21, "600 K": 1e+21, "900 K": 1e+21}, "seebeck_coefficient_at_that_power_factor_microvolt_per_K": {"300 K": 44, "600 K": 91, "900 K": 127}, "with_a_coefficient_of_at_least_100_microvolt_per_K": {"highest_power_factor_over_relaxation_time_1e10_W_per_m_K2_s": {"300 K": 2.6, "600 K": 7.1}, "doping_at_that_power_factor_per_cm3": {"300 K": 5e+19, "600 K": 1e+20}, "seebeck_coefficient_at_that_power_factor_microvolt_per_K": {"300 K": 101, "600 K": 132}}, "gap_of_these_bands_eV": 0.16}, "ground_state": {"method": "r²SCAN+rVV10", "program": "dft", "energy_above_hull_meV_per_atom": 9, "magnetic_order": "none"}, "notes_on_the_results": {"notes": ["The bands are r²SCAN's, corrected by a fit to HSE06's own levels at 41 k-points. Near the edges the fit misses a point that is left out of it by about 2 meV, on average.", "The bands have a gap of 0.16 eV, against a gap of 0.08 eV in r²SCAN with spin–orbit coupling. HSE06 was made self-consistent on a thin k-mesh, which can widen a narrow gap by about 0.05 eV.", "The sums count the calculated bands' states within 1.2 eV of the band edges, with BoltzTraP2's limit on the Fermi function's argument (fd._FD_XMAX) set to 60. For the second set, our script finds the mean squared velocity at each energy in bins of 0.005 meV, on up to eight randomly shifted k-meshes.", "BoltzTraP2 interpolated the bands from 553 k-points that symmetry leaves distinct, and misses further points near the edges by about 1 meV. The crystal's lattice planes lie up to 13.9 Å apart, so each k-point near a band edge was put on a line of 16 across the zone, at right angles to those planes. As a check, the sums were repeated with lines of half as many, and with a Fourier series that is smoother from one line to the next, and on a coarser mesh of the interpolated bands, each time with other random shifts. That changes the given tables of Seebeck coefficients and conductivities by 5% or less, with a coefficient's size taken as at least 86 μV/K and at most 500. Any that it changes by over 5%, or doesn't give, is null, as is an axis's coefficient wherever its conductivity is. So is any mass or power factor that rests on one, or itself changes by over 10%, or whose best doping isn't settled.", "The undoped crystal's own electrons and holes change the coefficient by 10 μV/K or more up to 10¹⁸ per cm³ at 300 K, up to 10¹⁹ at 600 K and up to 10²⁰ at 900 K, and the second set's often at heavier doping and lower temperature too. Those values, of which some even have their sign reversed, hang on the gap, and on giving electrons and holes the same relaxation time.", "The highest power factor is sought among the dopings of 10¹⁷ to 10²¹ per cm³ that give the coefficient the carriers' own sign, and leave the Fermi level within 0.5 eV of the gap. At 300, 600 and 900 K it is still rising at one of those limits. At 300 and 600 K its coefficient is under 100 μV/K in size, so the carriers' own conduction of heat would leave a poor thermoelectric."]}, "run_times": {"this_property": ["r²SCAN single point, 2 runs (7 atoms): 5 s (196 k-points) and 7 s (49 k-points) on 4 vCPUs (AMD EPYC).", "r²SCAN single point with band energies, 3 runs (7 atoms, 49 k-points): from 6 s (bands at 24 k-points) to 28 s (bands at 45 k-points) on 4 vCPUs, summing to 43 s.", "r²SCAN+SOC single point with band energies, 4 runs (7 atoms, 49 k-points): from 7 s (bands at 20 k-points) to 27 s (bands at 28 k-points) on 16 vCPUs (Intel Xeon), summing to 56 s.", "r²SCAN+SOC single point with band energies, 2 runs (7 atoms, 49 k-points): 16 s (bands at 4 k-points) and 24 s (bands at 7 k-points) on 4 vCPUs (Intel Xeon).", "Gaussian-process model of a hybrid's correction to the bands, 3 runs: 1 to 2 s each on 4 vCPUs (Intel Xeon), summing to 4 s.", "HSE06+SOC single point with band energies, 2 runs (7 atoms, 16 k-points, light settings): 3.4 min (bands at 21 k-points) and 3.4 min (bands at 16 k-points) on 16 vCPUs (Intel Xeon).", "r²SCAN+SOC single point with band energies, 4 runs (7 atoms, 49 k-points, bands at 117 k-points): 21 to 22 s each on 16 vCPUs (Intel Xeon), summing to 85 s.", "BoltzTraP2, band interpolation and Boltzmann transport, 4 runs (7 atoms, 7 bands): from 18 s to 27 s (both of those: 553 irreducible k-points) on 4 vCPUs (AMD EPYC), summing to 90 s.", "Together these used 2.7 vCPU-hours."]}}